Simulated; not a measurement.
{"formula": "KPb2Cl5", "space_group": "P2_1/c", "property": "the elastic constants, and the bulk, shear and Young's moduli", "method": {"name": "small strains, starting from the crystal as relaxed in MS2", "program": "VASP 6.6.1", "run_in": "MS2", "as_run": ["VASP strained the relaxed crystal, in MS2."], "in_general": "The cell is strained slightly along each independent direction, its atoms are relaxed, and the elastic constants are read from the stresses, in the ground state's own method and magnetic order. The moduli are Hill's means for a dense polycrystal at 0 K. They say how a perfect crystal gives at first, and nothing of when it yields or breaks. Our DFT code, VASP or ABINIT gives the forces and stresses, and our own scripts fit the constants to them. Outside our DFT code they also relax the atoms, and they correct VASP's stress for its cutoff."}, "notes": ["VASP strained the relaxed crystal, in MS2."], "values": {"bulk_modulus_in_GPa": 24, "shear_modulus_in_GPa": 12, "Young's_modulus_in_GPa": 31}, "structure": {"cell": {"a": 8.827, "b": 7.961, "c": 12.546, "beta": 90.01}, "sites": [["K", "4e", 0.0098, 0.0461, 0.3285], ["Pb", "4e", 0.2457, 0.568, 0.4943], ["Pb", "4e", 0.5106, 0.0022, 0.3241], ["Cl", "4e", 0.0403, 0.1745, 0.0841], ["Cl", "4e", 0.2667, 0.6909, 0.7194], ["Cl", "4e", 0.2692, 0.1539, 0.8128], ["Cl", "4e", 0.2782, 0.5422, 0.9979], ["Cl", "4e", 0.4573, 0.1636, 0.1009]], "relaxed_in": "MS2", "starting_structure": "a measured one from the Crystallography Open Database"}, "notes_on_the_results": {"notes": ["Elastic constants in GPa (atoms relaxed under strains of about 1%, x along a and y in the plane of a and b): C₁₁ = 43.8, C₁₂ = 17.3, C₁₃ = 19.9, C₂₂ = 33.1, C₂₃ = 14.3, C₃₃ = 38.5, C₄₄ = 12.5, C₅₅ = 12.0, C₆₆ = 14.5, C₁₅ = 1.3, C₂₅ = 0.5, C₃₅ = 0.6, C₄₆ = 0.2.", "A polycrystal, by Hill's mean: bulk modulus 23.9 GPa, shear modulus 12.0 GPa, Young's modulus 30.7 GPa, Poisson's ratio 0.29."]}, "run_times": {"this_calculation": ["The learned potential PET-OMat, finite-difference Hessian to precondition DFT's relaxation, 9 runs (32 atoms): 11 to 16 s each on 4 vCPUs (AMD EPYC), summing to 1.9 min.", "VASP, MS2 relaxation in a fixed cell for the elastic constants, 6 runs (32 atoms, 24 k-points): from 11 min (3 steps) to 20 min (4 steps) on 32 vCPUs, summing to 94 min.", "VASP, MS2 relaxation in a fixed cell for the elastic constants, 3 runs (32 atoms, 24 k-points): from 14 min (2 steps) to 22 min (4 steps) on 16 vCPUs, summing to 56 min.", "Together these used 65 vCPU-hours."]}}